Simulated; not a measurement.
{"formula": "BaCa2CoF8", "space_group": "P2/m", "property": "band gap", "method": {"name": "HSE06, without phonons or spin–orbit coupling", "program": "dft", "known_error": "In our tests on 44 magnetic insulators of 3d metals, HSE06 missed the measured gap, mostly an edge of absorption, by 0.7 eV on average, and was usually too wide."}, "notes": ["Whether the gap is direct is judged in the zone of the magnetic cell, which is twice as large as the crystal's primitive cell and folds its bands.", "Excitations within a partly filled d shell can absorb light far below this gap.", "The remaining notes are on the crystal's structure and ground state.", "r²SCAN+U can choose the wrong magnetic order, or give one to a crystal that really has none."], "caution": "The crystal's structure or ground state is in some doubt; see the notes after the results.", "values": {"band_gap_eV": 5.59, "gap_type": "indirect, but nearly direct", "least_direct_gap_eV": 5.61, "sizes_of_the_largest_moments_within_atomic_spheres_μB": {"Co": 2.71}}, "structure": {"cell": {"a": 4.071, "b": 7.652, "c": 5.507, "beta": 94.52}, "sites": [["Ba", "1a", 0, 0, 0], ["Ca", "2l", 0.5, 0.2705, 0.5], ["Co", "1b", 0, 0.5, 0], ["F", "2m", 0.4787, 0, 0.7197], ["F", "2n", 0.4419, 0.5, 0.2317], ["F", "4o", 0.0334, 0.2876, 0.747]], "relaxed_in": "r²SCAN+U (U = 2.3 eV on Co)", "starting_structure": "a calculated one from the Alexandria database"}, "ground_state": {"method": "r²SCAN+U", "program": "dft", "energy_above_hull_meV_per_atom": 102, "band_gap_eV": 4.49, "magnetic_order": "antiferromagnetic"}, "notes_on_the_results": {"notes": ["The remaining notes are on the crystal's structure and ground state.", "The crystal's relaxation moved far from the starting structure.", "The crystal's relaxation began in space group P-1 with 12 atoms in the primitive cell, and ended within 0.03 Å of the higher symmetry of space group P2/m."]}, "run_times": {"this_property": ["HSE06 single point with band energies (24 atoms, 3×3×3 k-mesh, bands at 7 k-points, spin-polarised): 66 s on 16 vCPUs (AMD EPYC)."]}}